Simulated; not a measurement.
{"step": "TiCl2* + H* → TiCl* + HCl*", "face": "C49-TiSi₂(021)", "about": "Part of a network of reactions for the thermal atomic layer deposition of TiSi2 on itself. The slab was cut from the crystal at rev-vdW-DF2's lattice (a = 3.537, b = 13.585, c = 3.572 Å), and is 8.6 Å thick, with its lowest 56% of atoms held and Si outermost. In rev-vdW-DF2 it had the lowest surface energy, by only 0.1%, of 34 endings of 9 low-index faces that aren't polar, each in its smallest cell, at chemical potentials midway between those of the film's equilibria with its two neighbouring solids. In rev-vdW-DF2's tests of this slab with Cl, CO and an adatom, a finer k-mesh than the energies' moved an energy of adsorption by up to 0.010 eV (0.7%), a wider cell (where the site was the same) by 0.01 eV (0.8%), and more held layers by 0.04 eV (3.3%), where the percentages are of those energies' mean size. By rev-vdW-DF2's static energies this ending would take up more Si even at the film's Si-poor limit, so a lone fragment here binds to a face that would probably be partly covered. The solid TiSi2 of a cycle's reactions is the usual form, against which this one's static energy is -0.015 eV an atom in rev-vdW-DF2. The film is taken to be this form of the crystal, though it may grow in another, or be amorphous.", "method": "Plane-wave PAW DFT in our DFT code. rev-vdW-DF2 made the structures and vibrations, from starts that learned potentials proposed, and r²SCAN+rVV10, optB88-vdW and RPBE are single points on those structures. optB88-vdW is close kin to rev-vdW-DF2, so their agreement shows little, and RPBE has no dispersion, so it binds large fragments too weakly. A star marks what is adsorbed. Each fragment is alone in its cell on a clean face, where a film that grows is crowded and rough. Energies are electronic, with no zero-point energy unless they say so. The slab is Ti30Si60, with its lowest 50 atoms held, in a cell of 1.36 nm² by 25 Å, with a dipole correction. Its k-mesh is 2×2 shifted for structures and 3×3 for energies, which are extrapolated from a Gaussian smearing of 0.2 eV. Each energy had a search for lower electronic states. rev-vdW-DF2's also tested for a magnet, and the other methods have spin only where it found one. Wavenumbers are with the slab held still, so by the reduced mass the stretch of a bond to one of its atoms is too low, by up to about half where that atom is much the lighter. Reactants and products are each at their lowest found, and apart, from runs that aren't among those timed here. Atoms count as bonded within 1.22 times the sum of their covalent radii plus 0.1 Å, and hollows of different stacking aren't told apart.", "search": "The learned potential PET-MAD began 18 scans and 40 guesses with the bonds half made, and refined the lowest, which it also tried at 24 other places. Another learned potential climbed from 32 copies of the lowest tops. DFT tried 2 of the lowest paths, and a lower one may exist. Moves between sites and conformers are taken to be faster than the step. One calculator jumped between all these structures, which is the likely cause of any warning on its trajectory's energy.", "known_errors": ["Against 15 barriers of small molecules on Ru, Rh, Ir and NiAl, derived from measurements (three are those of functionals that match molecular beams, one of them RPBE), the mean absolute error was 0.41 eV (46% of the mean size) in rev-vdW-DF2, 0.50 (55%) in r²SCAN+rVV10, 0.35 (39%) in optB88-vdW and 0.16 (18%) in RPBE. On average rev-vdW-DF2 put the 7 from the gas 0.56 eV (77%) too low, the 5 splittings on the surface 0.29 eV (31%) too low and the 3 recombinations 0.28 eV (22%) too high. In rev-vdW-DF2, 29 differences between them of over 0.2 eV (0.87 on average) were 58% off, and 86% had the right sign. So rev-vdW-DF2 missed our pass mark (0.2 eV and 25%, with differences under 50% off and 85% right in sign). RPBE met it. Trends between faces are barely tested. No measured case had a halogen, a precursor or a large ligand, or was on Mo or a silicide.", "In all 26 whole reactions that were checked against tabulated enthalpies (of metal halides, carbonyls and RuO₄), all four methods put the way from the gaseous precursor to the film too far uphill, by a mean 1.6 to 1.9 eV a molecule (47% to 57% of the mean size). Their spread doesn't show this error, and how it's shared among the steps is unknown.", "A random 162 steps were searched again on PET-MAD alone, about three times as hard and from another seed. In rev-vdW-DF2 its top was over 0.1 eV lower (about 14% of a typical barrier) in 24, and that much higher in 11. Only 10 of the lower ones were converged saddles that lead to the products, and those were at most 0.5 eV lower.", "As a test of the program alone, VASP made r²SCAN+rVV10 single points on the same structures for 1099 steps of smaller fragments without spin. Its barriers differed from our DFT code's by a mean 0.004 eV (0.6% of their mean size), and by at most 0.03."], "outcome": "On the lowest proposed path DFT couldn't converge this step's saddle, so the barrier is only an estimate, which may be too high or too low. The top is no stationary point: DFT relaxed it with its reacting coordinates held where PET-MAD's path was highest, and with springs on any other bond within the adsorbate that was about to part. ", "reaction_energy_eV": {"rev-vdW-DF2": 1.34, "r²SCAN+rVV10": 1.47, "optB88-vdW": 1.33, "RPBE": 0.96, "range": "0.51 eV, 40% of their mean size (0.14 eV without RPBE)", "signs": "agree"}, "in_rev-vdW-DF2": {"apart": {"TiCl2*": "Ti to 3 Si and 2 Ti; Cl to 1 Ti", "H*": "H to 1 Si", "TiCl*": "Ti to 4 Si and 2 Ti", "HCl*": "no bond to the slab"}, "at_the_top": {"bonds_to_the_slab_Å": {"Ti1–Si(s)": [2.51, 2.51, 2.66, 2.89], "Ti1–Ti(s)": [2.87, 2.87]}, "own_bonds_Å": {"Ti1–Cl2": 2.22, "Cl3–H4": 1.3}, "bader_charge_e": 0.61, "bader_charges_e": {"Ti1": 1.23, "Cl2": -0.58, "Cl3": -0.29, "H4": 0.25}, "work_function_eV": {"clean": 4.95, "with_it": 5.44}, "d_band_centre_of_the_bonded_atoms_when_clean_eV": 1.01, "largest_move_of_a_slab_atom_Å": 0.15, "wavenumbers_cm-1": "11i 20 43 44 45 144 157 180 188 233 434 2686", "structure_Å": "Ti1 0.00 0.00 0.70; Cl2 0.34 0.39 2.86; Cl3 -3.31 -4.19 3.39; H4 -3.93 -3.85 2.30; Si(s) -0.35 -0.40 -1.90; Ti(s) -0.53 2.17 -1.09; Ti(s) 2.22 -0.22 -1.09; Si(s) -2.31 0.19 -0.27; Si(s) 0.51 -2.26 -0.27; Si(s) 1.85 2.12 0.04"}}, "notes": ["Another path has a saddle in rev-vdW-DF2, at +0.66 eV from this top."], "run_times": ["a search for a fragment's poses with the learned potential PET-MAD (93 atoms): 652 s on 16 vCPUs (Intel Xeon).", "a search for a step's saddles with the learned potential PET-MAD (94 atoms): 1,783 s on 16 vCPUs (AMD EPYC).", "rev-vdW-DF2 search for a saddle and its ends in our DFT code, with the learned potential PET-MAD choosing the steps, 2 runs (94 atoms): 2,867 to 3,120 s each on 16 vCPUs (AMD EPYC, Intel Xeon).", "rev-vdW-DF2 relaxation of a slab in our DFT code (90 atoms): 52 s on 16 vCPUs (Intel Xeon).", "rev-vdW-DF2 single point on a slab in our DFT code, with a search for lower electronic states, 3 runs (90 to 94 atoms): 31 to 540 s each on 16 vCPUs (AMD EPYC, Intel Xeon).", "r²SCAN+rVV10 single point on a slab in our DFT code, with a search for lower electronic states, 2 runs (90 to 94 atoms): 119 to 131 s each on 16 vCPUs (AMD EPYC).", "optB88-vdW single point on a slab in our DFT code, with a search for lower electronic states, 2 runs (90 to 94 atoms): 33 to 45 s each on 16 vCPUs (AMD EPYC).", "RPBE single point on a slab in our DFT code, with a search for lower electronic states, 2 runs (90 to 94 atoms): 44 to 52 s each on 16 vCPUs (AMD EPYC, Intel Xeon).", "searches for saddles and their ends with a learned potential, and not DFT (94 atoms): 20 s on one shared H100.", "rev-vdW-DF2 force constants of an adsorbate by finite differences in our DFT code (94 atoms): 396 s on 16 vCPUs (Intel Xeon)."]}